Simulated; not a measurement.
{"property": "hyperfine couplings of a paramagnetic defect, as ESR and ENDOR would see them", "host": "zinc-blende GaAs", "formula": "GaAs", "defect": "Si on a site of Ga next to a vacancy of Ga", "symbol": "Si_Ga–v_Ga", "charge": -1, "spin_S": "1/2", "method": "Every coupling is calculated by DFT, and not measured, in the plane-wave PAW program VASP 6.6.1 (a patched build), with the tensors as in Szász, Hornos, Marsman and Gali (Phys. Rev. B 88, 075202). Each is under its method's name: the screened hybrid HSE06; DD-PBE0, an unscreened hybrid with a share of 1/ε∞ = 0.086 of exact exchange (with ε∞ from r²SCAN in our DFT code); the meta-GGA r²SCAN; or the GGA PBEsol. With less exact exchange a trapped carrier tends to spread further. The cell has 216 sites, on r²SCAN's lattice from our DFT code, with one mean-value k-point, a cutoff of 280 eV and the PAW files As_GW, Ga_GW and Si_GW. The starting structure and the spin came from an earlier search over sites, shapes and spins, in r²SCAN and HSE06 in our DFT code. HSE06 relaxed it at that spin, aiming at forces under 0.05 eV/Å. Each method was then made self-consistent at that one structure and spin, from HSE06's orbitals. To show the one k-point's error, which is probably smaller in the hybrids, PBEsol was also run on a 2×2×2 Monkhorst–Pack mesh. It leaves out the frozen core's polarisation at As, Ga and Si. No quadrupole coupling is given for Ga, as the field gradient there depends too much on the PAW file or on spin–orbit coupling. The calculation is scalar-relativistic, with no spin–orbit coupling, and so has no g shift and no orbital term. It has no vibrations either. Nuclear spins, moments and abundances are from EasySpin's table, after Stone (IAEA INDC(NDS)-0658 and 0650).", "lab_check": "For nuclei other than transition-metal guests' own, the method passed its check against 73 measured couplings of 45 centres: HSE06's median error in a coupling's size was 7%, with 65 within 30%. DD-PBE0's was 7%, r²SCAN's 10% and PBEsol's 19%. HSE06's median error in 16 measured quadrupole couplings' sizes was 8%, and 58 of 71 centres had the point group of their source's model. Signs weren't checked, and many of the measured values were read from abstracts or from others' tables. Another 8 measured centres have no finished calculation.", "known_error": "In tests in HSE06 on a few centres, the largest coupling of the atom with the most spin changed by up to 7% in a cell twice as large (5 centres, in SiC, AlN, Si₃N₄ and HfO₂), by up to 3% with a higher cutoff and finer grids (9 centres), and by under 1% when relaxed further (10). In the first two of those tests, weaker couplings changed by up to 11% and 6%. All of those were at the Γ point. For five more centres in smaller cells of InGaZnO₄, In₂O₃ and ZnO, three of them at a mean-value point, the higher cutoff and finer grids changed none by over 4%. In narrower gaps the spin reaches further, and the errors are larger: for Se⁺ in Si, in PBEsol, 512 sites on a mesh changed the nearest Si's coupling by about 20%, and a weaker one by over a factor of two. Each PAW file was tested on a few small radicals or free ions, against all-electron X2C in PySCF in the same functional, with the coupling's operator by our own code. Each isotope below has VASP's error in a for the worst test with s-like spin, and for the worst with pure p or d spin, whose a comes from polarisation alone, where there was such a test. Those errors are percentages of the all-electron HSE06 value, and a positive one lies on the side away from zero. With p or d spin, much of r²SCAN's and PBEsol's difference from HSE06 in a is this error in the core's treatment, so b and the atoms' spins compare the functionals more fairly. The field gradients weren't tested in that way. Quadrupole couplings of B, Zn, Ga, Ge and In may be somewhat off. Searching 61 defects again, with three times the random moves, found a lower state at 7 of their 183 stable charges (4%).", "definitions": "Couplings are for H = S·A·I, with the state's whole spin S, and include the sign of the isotope's magnetic moment. The isotropic part a is the contact term. The axial part b is half of the dipolar principal value of largest size, so an axial tensor has a + 2b along its axis and a − b across it. At g = 2, 28.0 MHz splits a line by 1 mT. Vzz is the electric field gradient's principal value of largest size, and η is |Vxx − Vyy|/|Vzz|. In the methods other than HSE06, b and Vzz are from the principal values whose axes lie nearest to HSE06's. An atom's spin is the net spin, in electrons, of all the space that is nearer to it than to any other atom, so a vacancy's is shared among its neighbours. The parts by angular momentum are those within its PAW sphere, which misses much of a diffuse orbital and can take in some of a neighbour's. Places are in Å from the defect's middle. They and the axes are in the Cartesian frame of the primitive cell below. A small v is a vacancy.", "notes": ["In PBEsol on the mesh a level is partly filled, or a filled one lies above an empty one, so there the state isn't a gapped ground state at this spin."], "structure_in_HSE06": {"in_words": "One Si lies on a 4-fold site of Ga, with 4 As at 2.35 to 2.41 Å. A 4-fold site of Ga is empty, 3.98 Å from the Si.", "atoms_as_element_x_y_z_spin": ["Si -1.41 -1.40 0.04 0.00", "As 0.20 2.64 -1.28 0.01", "As 2.72 2.64 1.19 0.09", "As 0.08 0.05 1.14 0.02", "As 2.79 0.10 -1.36 0.45", "As -2.83 -2.83 1.34 0.00", "As -0.06 -2.79 -1.39 0.00", "As -2.77 -0.05 -1.41 0.00"]}, "spin_on_all_atoms_by_element": {"HSE06": {"As": 0.86, "Ga": 0.14, "Si": 0.0}, "DD-PBE0": {"As": 0.84, "Ga": 0.16, "Si": 0.0}, "r²SCAN": {"As": 0.86, "Ga": 0.14, "Si": 0.0}, "PBEsol": {"As": 0.82, "Ga": 0.18, "Si": 0.0}, "PBEsol on the mesh": {"As": 0.82, "Ga": 0.18, "Si": 0.0}}, "isotopes": {"²⁹Si": {"I": "1/2", "γ/2π_MHz/T": -8.465, "natural_abundance_percent": 4.6832, "tests_on_radicals": {"with s-like spin": {"all_electron_a_in_HSE06_MHz": -416, "VASP's_error_percent": {"HSE06": 1, "r²SCAN": -5, "PBEsol": 2}}, "with pure p spin": {"all_electron_a_in_HSE06_MHz": -145, "VASP's_error_percent": {"HSE06": 3, "r²SCAN": -15, "PBEsol": 8}}, "VASP's_error_in_b_in_HSE06_percent": -1}}, "⁷⁵As": {"I": "3/2", "γ/2π_MHz/T": 7.315, "Q_barn": 0.314, "natural_abundance_percent": 100.0, "tests_on_radicals": {"with s-like spin": {"all_electron_a_in_HSE06_MHz": 1127, "VASP's_error_percent": {"HSE06": 2, "r²SCAN": -3, "PBEsol": 3}}, "with pure p spin": {"all_electron_a_in_HSE06_MHz": -25.0, "VASP's_error_percent": {"HSE06": 43, "r²SCAN": 218, "PBEsol": -30}}, "VASP's_error_in_b_in_HSE06_percent": 1}}, "⁶⁹Ga": {"I": "3/2", "γ/2π_MHz/T": 10.248, "Q_barn": 0.171, "natural_abundance_percent": 60.108, "tests_on_radicals": {"with s-like spin": {"all_electron_a_in_HSE06_MHz": 1783, "VASP's_error_percent": {"HSE06": 1, "r²SCAN": -4, "PBEsol": 1}}, "with pure p spin": {"all_electron_a_in_HSE06_MHz": -310, "VASP's_error_percent": {"HSE06": 6, "r²SCAN": 39, "PBEsol": 2}}, "VASP's_error_in_b_in_HSE06_percent": 3}}}, "about_the_shells": "No symmetry was imposed on the runs. The approximate point group has those of the crystal's operations that keep the nearby atoms within 0.07 Å (0.2 Å in a flexible network, if its bonds match), and the main spins and their couplings within 15%, in HSE06 or on a mesh if one was run. Spins and tensors are averaged over it, since the supercell and its k-point often have less symmetry than the defect. Where they split like nuclei by more than that, the group found is too low. A shell is the nuclei of one element that lie about as far from the defect's middle and whose principal values match within about 5% of the largest, by symmetry or by chance. Its values are their mean, and its place, neighbours and axis are those of one of them. Only the defect's own atoms, those with the most spin and the most strongly coupled are given, and none that lies nearly as close to the defect's image in the next cell. The values are for one frozen structure, whose spin can be gathered on fewer atoms than ESR finds. A real centre that hops or tunnels between like distortions shows their average, and one on another of the host's sites may differ.", "approximate_point_group": "C1", "shells": [{"nucleus": "²⁹Si", "count": 1, "role": "the defect's own", "place_Å": "-1.41 -1.40 0.04", "from_the_nearest_atom_with_the_most_spin_Å": 4.67, "neighbours": "4 As at 2.35 to 2.41 Å", "spin_on_each_atom": {"HSE06": -0.001, "DD-PBE0": 0.0, "r²SCAN": 0.0, "PBEsol": 0.001, "PBEsol on the mesh": 0.001}, "spin_in_its_sphere_in_HSE06": {"p": -0.001}, "isotropic_a_MHz": {"HSE06": 2.84, "DD-PBE0": 2.35, "r²SCAN": 2.32, "PBEsol": 1.73, "PBEsol on the mesh": 1.57}, "axial_b_MHz": {"HSE06": 0.16, "DD-PBE0": 0.12, "r²SCAN": 0.13, "PBEsol": 0.1, "PBEsol on the mesh": 0.07}, "principal_values_in_HSE06_MHz": [3.15, 2.83, 2.54]}, {"nucleus": "⁷⁵As", "count": 1, "role": "the one with the most spin in HSE06", "caution": "Some of these results are doubtful; see the notes after them.", "place_Å": "2.79 0.10 -1.36", "neighbours": "3 Ga at 2.45 Å", "spin_on_each_atom": {"HSE06": 0.455, "DD-PBE0": 0.357, "r²SCAN": 0.386, "PBEsol": 0.284, "PBEsol on the mesh": 0.24}, "spin_in_its_sphere_in_HSE06": {"s": 0.023, "p": 0.228, "d": -0.001}, "isotropic_a_MHz": {"HSE06": 436, "DD-PBE0": 336, "r²SCAN": 378, "PBEsol": 295, "PBEsol on the mesh": 237}, "axial_b_MHz": {"HSE06": 152, "DD-PBE0": 120, "r²SCAN": 131, "PBEsol": 94.4, "PBEsol on the mesh": 76.5}, "principal_values_in_HSE06_MHz": [741, 285, 283], "axis_of_b_in_HSE06": "-0.54 0.58 0.61", "quadrupole_coupling_eQVzz/h_MHz": {"HSE06": 87.6, "DD-PBE0": 54.4, "r²SCAN": 57.9, "PBEsol": 33.3, "PBEsol on the mesh": 16.7}, "η_in_HSE06": 0.14, "notes_on_the_results": {"caution": ["Between the one k-point and the mesh, PBEsol differs by over a third in this shell's quadrupole coupling, so every method is rough there."]}}, {"nucleus": "⁷⁵As", "count": 1, "place_Å": "2.72 2.64 1.19", "from_the_nearest_atom_with_the_most_spin_Å": 3.6, "neighbours": "3 Ga at 2.42 to 2.46 Å", "spin_on_each_atom": {"HSE06": 0.094, "DD-PBE0": 0.101, "r²SCAN": 0.101, "PBEsol": 0.094, "PBEsol on the mesh": 0.084}, "spin_in_its_sphere_in_HSE06": {"s": 0.009, "p": 0.047}, "isotropic_a_MHz": {"HSE06": 201, "DD-PBE0": 188, "r²SCAN": 210, "PBEsol": 172, "PBEsol on the mesh": 141}, "axial_b_MHz": {"HSE06": 30.8, "DD-PBE0": 33.2, "r²SCAN": 33.7, "PBEsol": 30.6, "PBEsol on the mesh": 23.6}, "principal_values_in_HSE06_MHz": [263, 171, 169], "axis_of_b_in_HSE06": "0.31 0.65 0.69", "quadrupole_coupling_eQVzz/h_MHz": {"HSE06": -42.7, "DD-PBE0": -39.8, "r²SCAN": -41.3, "PBEsol": -38.1, "PBEsol on the mesh": -31.3}, "η_in_HSE06": 0.41}, {"nucleus": "⁷⁵As", "count": 1, "place_Å": "2.79 -2.80 -4.23", "from_the_nearest_atom_with_the_most_spin_Å": 4.08, "neighbours": "4 Ga at 2.46 to 2.50 Å", "spin_on_each_atom": {"HSE06": 0.046, "DD-PBE0": 0.044, "r²SCAN": 0.045, "PBEsol": 0.041, "PBEsol on the mesh": 0.031}, "spin_in_its_sphere_in_HSE06": {"s": 0.001, "p": 0.026}, "isotropic_a_MHz": {"HSE06": 23.5, "DD-PBE0": 17.5, "r²SCAN": 27.7, "PBEsol": 18.6, "PBEsol on the mesh": 15.1}, "axial_b_MHz": {"HSE06": 18.3, "DD-PBE0": 17.5, "r²SCAN": 18.1, "PBEsol": 16.0, "PBEsol on the mesh": 11.3}, "principal_values_in_HSE06_MHz": [60.1, 5.75, 4.62], "axis_of_b_in_HSE06": "-0.35 0.64 0.68", "quadrupole_coupling_eQVzz/h_MHz": {"HSE06": 19.0, "DD-PBE0": 16.5, "r²SCAN": 16.8, "PBEsol": 13.5, "PBEsol on the mesh": 10.2}, "η_in_HSE06": 0.26}, {"nucleus": "⁶⁹Ga", "count": 1, "place_Å": "1.48 4.14 2.69", "from_the_nearest_atom_with_the_most_spin_Å": 5.87, "neighbours": "4 As at 2.46 to 2.49 Å", "spin_on_each_atom": {"HSE06": 0.026, "DD-PBE0": 0.026, "r²SCAN": 0.026, "PBEsol": 0.025, "PBEsol on the mesh": 0.018}, "spin_in_its_sphere_in_HSE06": {"s": 0.003, "p": 0.018, "d": 0.003}, "isotropic_a_MHz": {"HSE06": 43.2, "DD-PBE0": 38.9, "r²SCAN": 41.5, "PBEsol": 40.0, "PBEsol on the mesh": 29.1}, "axial_b_MHz": {"HSE06": 8.36, "DD-PBE0": 8.36, "r²SCAN": 8.7, "PBEsol": 7.63, "PBEsol on the mesh": 5.33}, "principal_values_in_HSE06_MHz": [59.9, 35.4, 34.2], "axis_of_b_in_HSE06": "-0.59 0.54 0.60"}, {"nucleus": "⁷⁵As", "count": 1, "place_Å": "5.64 0.00 -4.27", "from_the_nearest_atom_with_the_most_spin_Å": 4.08, "neighbours": "4 Ga at 2.45 to 2.48 Å", "spin_on_each_atom": {"HSE06": 0.042, "DD-PBE0": 0.041, "r²SCAN": 0.042, "PBEsol": 0.038, "PBEsol on the mesh": 0.03}, "spin_in_its_sphere_in_HSE06": {"s": 0.001, "p": 0.025}, "isotropic_a_MHz": {"HSE06": 19.1, "DD-PBE0": 14.1, "r²SCAN": 22.8, "PBEsol": 15.7, "PBEsol on the mesh": 13.0}, "axial_b_MHz": {"HSE06": 16.9, "DD-PBE0": 16.4, "r²SCAN": 16.9, "PBEsol": 15.3, "PBEsol on the mesh": 11.4}, "principal_values_in_HSE06_MHz": [52.9, 2.55, 1.74], "axis_of_b_in_HSE06": "-0.61 0.39 0.69", "quadrupole_coupling_eQVzz/h_MHz": {"HSE06": 9.23, "DD-PBE0": 7.13, "r²SCAN": 7.39, "PBEsol": 5.84, "PBEsol on the mesh": 4.2}, "η_in_HSE06": 0.9}, {"nucleus": "⁷⁵As", "count": 1, "place_Å": "5.65 -2.83 -1.45", "from_the_nearest_atom_with_the_most_spin_Å": 4.09, "neighbours": "4 Ga at 2.45 to 2.47 Å", "spin_on_each_atom": {"HSE06": 0.036, "DD-PBE0": 0.034, "r²SCAN": 0.035, "PBEsol": 0.031, "PBEsol on the mesh": 0.03}, "spin_in_its_sphere_in_HSE06": {"s": 0.001, "p": 0.021}, "isotropic_a_MHz": {"HSE06": 18.9, "DD-PBE0": 13.8, "r²SCAN": 21.0, "PBEsol": 14.6, "PBEsol on the mesh": 12.2}, "axial_b_MHz": {"HSE06": 14.4, "DD-PBE0": 13.4, "r²SCAN": 14.0, "PBEsol": 12.2, "PBEsol on the mesh": 11.4}, "principal_values_in_HSE06_MHz": [47.7, 4.85, 4.26], "axis_of_b_in_HSE06": "-0.61 0.63 0.48", "quadrupole_coupling_eQVzz/h_MHz": {"HSE06": 11.1, "DD-PBE0": 9.64, "r²SCAN": 9.59, "PBEsol": 9.18, "PBEsol on the mesh": 6.21}, "η_in_HSE06": 0.42}, {"nucleus": "⁶⁹Ga", "count": 1, "place_Å": "4.22 1.43 -2.83", "from_the_nearest_atom_with_the_most_spin_Å": 2.45, "neighbours": "4 As at 2.45 to 2.48 Å", "spin_on_each_atom": {"HSE06": 0.016, "DD-PBE0": 0.016, "r²SCAN": 0.013, "PBEsol": 0.016, "PBEsol on the mesh": 0.013}, "spin_in_its_sphere_in_HSE06": {"s": -0.002, "p": 0.005, "d": 0.008}, "isotropic_a_MHz": {"HSE06": -40.4, "DD-PBE0": -24.8, "r²SCAN": -28.3, "PBEsol": -9.12, "PBEsol on the mesh": -8.74}, "axial_b_MHz": {"HSE06": 4.87, "DD-PBE0": 4.18, "r²SCAN": 4.06, "PBEsol": 3.61, "PBEsol on the mesh": 2.67}, "principal_values_in_HSE06_MHz": [-47.0, -43.7, -30.7], "axis_of_b_in_HSE06": "-0.56 -0.50 0.66"}], "agreement_between_methods": {"about": "Each is against HSE06. The overlap is 1 − Σ|s − s′|/Σ(|s| + |s′|) over all atoms, and is 1 where their spins are the same. The counts and the mean are over the shells above that have a principal value of 5 MHz or more in HSE06, and the mean is of the changes' sizes, in the principal value whose axis lies nearest to that of HSE06's largest.", "DD-PBE0": {"overlap_of_the_atoms'_spins": 0.89, "shells_with_the_same_sign_of_a": "7 of 7", "same_strongest_shell": true, "mean_change_in_the_largest_principal_value_percent": 15}, "r²SCAN": {"overlap_of_the_atoms'_spins": 0.92, "shells_with_the_same_sign_of_a": "7 of 7", "same_strongest_shell": true, "mean_change_in_the_largest_principal_value_percent": 9}, "PBEsol": {"overlap_of_the_atoms'_spins": 0.81, "shells_with_the_same_sign_of_a": "7 of 7", "same_strongest_shell": true, "mean_change_in_the_largest_principal_value_percent": 25}}, "host_crystal": {"space_group": "F-43m", "primitive_cell_Å": ["2.8340 -2.8341 0.0000", "-2.8340 0.0000 -2.8340", "2.8340 2.8341 0.0000"], "supercell_matrix": [[3, 6, 3], [3, 0, 3], [3, 0, -3]], "nearest_image_Å": 17}, "run_times": ["a rough start in PBEsol or PBEsol+U, an HSE06 relaxation, and the couplings in HSE06 and then in the three other methods, and in PBEsol on a mesh, in VASP (215 atoms): 6,119 s on 32 vCPUs (AMD EPYC)."]}